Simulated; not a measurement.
{"formula": "CoPSe", "space_group": "P2_1/c", "property": "Seebeck coefficient against doping and temperature", "of": {"carriers": "holes"}, "method": {"name": "Boltzmann equation at a constant relaxation time, on HSE06's bands with spin–orbit coupling, as our own script fitted them to its levels and r²SCAN's", "program": "The DFT code and BoltzTraP2 26.3.1", "known_error": "In our tests on 16 doped crystals with gaps under 1 eV in r²SCAN, it missed 66 measured coefficients by 20 μV/K in the median, and nine in ten by under 70."}, "notes": ["BoltzTraP2 interpolated the bands from 521 k-points that symmetry leaves distinct, and misses further points near the edges by about 2 meV.", "Each mass is that of one parabolic band with as many holes and the same conductivity or Seebeck coefficient. Those are of the holes alone, and count the undoped crystal's own among them.", "The values without an axis are for grains of all orientations side by side. In so low a symmetry the axes are the conductivity's principal ones, which are found anew at each doping and temperature.", "While one sign of carrier conducts, the coefficient depends on how the relaxation time changes with energy, and not on its length. The second set of values has scattering in proportion to the density of states, which in doped crystals missed measurements by more, nearly always falling short, and sometimes had the wrong sign.", "The highest power factor is sought among the dopings of 10¹⁷ to 10²¹ per cm³ that give the coefficient the carriers' own sign, and leave the Fermi level within 0.5 eV of the gap.", "Doping only moves the Fermi level in the static crystal's bands, which is crude at 10²¹ per cm³. Phonon drag and polarons are left out, and whether the crystal can be so doped or so heated isn't calculated."], "caution": "Some of these results are doubtful; see the notes after them.", "values": {"net_doping_per_cm3": [1e+18, 1e+19, 1e+20, 1e+21], "seebeck_coefficient_microvolt_per_K": {"300 K": [426, 233, 79, 18], "600 K": [517, 321, 144, 39], "900 K": [489, 376, 191, 63]}, "seebeck_coefficient_with_scattering_by_density_of_states_microvolt_per_K": {"300 K": [377, 188, 46, -2], "600 K": [463, 268, 96, 0], "900 K": [492, 318, 135, 8]}, "seebeck_coefficient_by_axis_microvolt_per_K": {"best conducting": {"300 K": [425, 232, 80, 21], "600 K": [517, 321, 145, 44], "900 K": [499, 377, 192, 68]}, "second": {"300 K": [425, 231, 76, 10], "600 K": [513, 317, 140, 29], "900 K": [500, 371, 186, 51]}, "third": {"300 K": [431, 238, 85, 23], "600 K": [525, 329, 151, 46], "900 K": [435, 384, 199, 70]}}, "conductivity_over_relaxation_time_1e18_per_ohm_m_s": {"300 K": [0.083, 0.82, 7.5, 53], "600 K": [0.077, 0.76, 7.2, 52], "900 K": [0.089, 0.71, 6.8, 50]}, "conductivity_over_relaxation_time_by_axis_1e18_per_ohm_m_s": {"best conducting": {"300 K": [0.12, 1.2, 11, 77], "600 K": [0.11, 1.1, 10, 75], "900 K": [0.12, 1.0, 9.6, 73]}, "second": {"300 K": [0.097, 0.96, 8.5, 55], "600 K": [0.089, 0.88, 8.1, 53], "900 K": [0.099, 0.8, 7.5, 50]}, "third": {"300 K": [0.035, 0.35, 3.4, 28], "600 K": [0.035, 0.34, 3.4, 28], "900 K": [0.043, 0.33, 3.3, 27]}}, "undoped_seebeck_coefficient_microvolt_per_K": {"600 K": 401, "900 K": 279}, "undoped_seebeck_coefficient_with_scattering_by_density_of_states_microvolt_per_K": {"600 K": 751, "900 K": 526}, "undoped_seebeck_coefficient_by_axis_microvolt_per_K": {"best conducting": {"600 K": 371, "900 K": 272}, "second": {"600 K": 611, "900 K": 404}, "third": {"600 K": 92, "900 K": 69}}, "undoped_conductivity_over_relaxation_time_1e18_per_ohm_m_s": {"600 K": 0.0011, "900 K": 0.044}, "undoped_conductivity_over_relaxation_time_by_axis_1e18_per_ohm_m_s": {"best conducting": {"600 K": 0.0016, "900 K": 0.061}, "second": {"600 K": 0.0012, "900 K": 0.046}, "third": {"600 K": 0.00065, "900 K": 0.025}}, "undoped_carriers_of_each_sign_per_cm3": {"600 K": 1.1e+16, "900 K": 4.7e+17}, "fermi_level_below_the_valence_band_top_eV": {"300 K": [-0.06, 0.0, 0.12, 0.49], "600 K": [-0.18, -0.06, 0.1, 0.48], "900 K": [-0.31, -0.14, 0.07, 0.46]}, "conductivity_mass_in_electron_masses": {"300 K": [0.34, 0.34, 0.38, 0.53], "600 K": [0.37, 0.37, 0.39, 0.54], "900 K": [0.39, 0.4, 0.41, 0.56]}, "seebeck_mass_in_electron_masses": {"300 K": [0.59, 0.59, 0.6, 0.59], "600 K": [0.6, 0.6, 0.62, 0.66], "900 K": [0.62, 0.62, 0.64, 0.71]}, "highest_power_factor_over_relaxation_time_1e10_W_per_m_K2_s": {"300 K": 5.4, "600 K": 15, "900 K": 27}, "doping_at_that_power_factor_per_cm3": {"300 K": 4e+19, "600 K": 1e+20, "900 K": 2e+20}, "seebeck_coefficient_at_that_power_factor_microvolt_per_K": {"300 K": 138, "600 K": 130, "900 K": 136}, "gap_of_these_bands_eV": 0.92}, "structure": {"cell": {"a": 5.786, "b": 5.572, "c": 5.731, "beta": 104.89}, "sites": [["Co", "4e", 0.2349, 0.0142, 0.2462], ["P", "4e", 0.1357, 0.1251, 0.8602], ["Se", "4e", 0.3453, 0.6244, 0.1564]], "relaxed_in": "r²SCAN", "starting_structure": "a calculated one from the Alexandria database"}, "ground_state": {"method": "r²SCAN", "program": "dft", "energy_above_hull_meV_per_atom": 0, "magnetic_order": "none"}, "notes_on_the_results": {"notes": ["The bands are r²SCAN's, corrected by a fit to HSE06's own levels at 52 k-points. Near the edges the fit misses a point that is left out of it by about 19 meV, on average.", "The bands have a gap of 0.92 eV, against a gap of 0.29 eV in r²SCAN with spin–orbit coupling. HSE06 was made self-consistent on a thin k-mesh, which can widen a narrow gap by about 0.05 eV.", "Within 0.3 eV of their top, the valence bands have maxima at a point near k = (0.36, 0, −0.35) (2 valleys). Here k is in the reciprocal axes of the conventional cell. Near the conduction band's bottom the fit misses one of HSE06's own levels by 31 meV. Valleys with a barrier of under 15 meV between them count as one.", "The undoped crystal's own electrons and holes change the coefficient by 10 μV/K or more up to 10¹⁸ per cm³ at 900 K, and the second set's often at heavier doping and lower temperature too. Those values hang on the gap, and on giving electrons and holes the same relaxation time.", "The undoped values hang on the gap, and the coefficient above all on the assumption that electrons and holes have the same relaxation time. At 600 K they hold only for a perfect crystal, since a real one's defects can outnumber so few carriers. At 300 K the gap is too wide for the sums to give them.", "The remaining notes are on the crystal's structure and ground state.", "In r²SCAN, a gap as narrow as this crystal's is often half the real one, or less."]}, "run_times": {"this_property": ["r²SCAN+SOC single point with band energies, 10 runs (12 atoms, 96 k-points): from 15 s to 51 s (both of those: bands at 74 k-points) on 16 vCPUs, summing to 6.2 min.", "Gaussian-process model of a hybrid's correction to the bands, 4 runs: 2 s each on 4 vCPUs (AMD EPYC), summing to 8 s.", "HSE06+SOC single point with band energies, 4 runs (12 atoms, 3×3×3 k-mesh, light settings): from 1.9 min (bands at 9 k-points) to 2.9 min (bands at 12 k-points) on 16 vCPUs (Intel Xeon), summing to 9.4 min.", "BoltzTraP2, band interpolation and Boltzmann transport (12 atoms, 10 bands, 521 irreducible k-points): 7 s on 4 vCPUs (AMD EPYC).", "BoltzTraP2, band interpolation and search for valleys (12 atoms, 10 bands, 521 irreducible k-points): 5 s on 4 vCPUs (AMD EPYC).", "Together these used 4.2 vCPU-hours."]}}